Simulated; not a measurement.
{"material": "amorphous SiO₂/largely crystalline HfO₂ with an oxide layer of 50% Dy and 50% Lu", "family": "dipole layers between amorphous silica and largely crystalline hafnia", "design": {"dopant": "Lu", "codopant": "Dy", "share": 50}, "added_cations_1e14_per_cm2": {"Dy": 3.63, "Lu": 3.63}, "method": "Learned potentials made this structure. NEP89 quenched the two films, and PET-MAD relaxed them, and then, with every mass set to 25 u, melted the middle of the stack at 5000 K, held it at 3200 K for 4.5 ps, cooled it to 1400 K in 9 ps and then to 100 K, and relaxed it. r²SCAN in our DFT code at 500 eV (PAW, Γ point, dipole correction) then relaxed it for up to 12 steps, towards 0.12 eV/Å. Atoms tagged 0 stayed where the potentials put them, and those tagged 2 moved as one body. The undoped stacks' and crystalline oxides' values were calculated beforehand in our DFT code, with the same PAW files. A threshold shift is the vacuum step of a blank, which is the same stack with a layer of HfO₂, less this stack's. The learned potential is poor for open 4f shells, so it melted Y in place of Dy, and only the DFT relaxation tells the two apart. There Dy is trivalent, with its 4f electrons held in the core, so their levels are left out of the gap.", "check_against_measurements": "This method missed its check: for six elements, differences between mean shifts were 0.32 V off, where 0.25 was allowed and predicting no change gives 0.44. That supports a large change's direction, and not its size. The other quantities are unchecked. Measured with Dy alone, in other stacks: about −0.25 V from a 1 nm cap, of which an unknown share reached the interface (Van Elshocht et al., Journal of Vacuum Science and Technology B 27, 209, 2009). No measured shift was compared for Lu.", "limits": "There is no silicon channel, gate metal or fixed charge, and the layer was put at the interface by hand. The potentials have no explicit long-range electrostatics. PET-MAD's energies favour large dipoles more than r²SCAN's do, so it probably exaggerates differences between layers. The slab's free faces can set its gap. The melt's height is fixed by an assumed volume for each oxide, which the added thickness mostly repeats.", "note": "This is one small glass. Its step scatters from glass to glass by 0.6 to 1.2 V, depending on the layer, so only the mean of many is a prediction. A state's shares are as our DFT code divides it among the atoms, and another division would give other shares.", "caution": "Some of these results are doubtful; see the notes after them.", "zero_of_the_shifts": "The blank only adds HfO₂ to HfO₂, which should shift nothing, yet its vacuum step lies 0.26 ± 0.05 V from that of the stack with no layer, for an unknown cause. So the zero of these shifts is unsure by about that much, and those from the blank were mostly more negative than the measured ones.", "threshold_shift_of_all_cells_V": {"mean": -0.386, "standard_error": 0.072, "cells": 128, "mean_from_the_stack_with_no_layer": -0.121}, "r2SCAN": {"vacuum_step_hafnia_less_silica_eV": -0.761, "slab_gap_eV": 4.364, "highest_filled_state_shares": {"O": 0.95, "Si": 0.0, "Hf": 0.05, "Dy": 0.0, "Lu": 0.0}, "lowest_empty_state_shares": {"O": 0.42, "Si": 0.0, "Hf": 0.56, "Dy": 0.01, "Lu": 0.0}, "threshold_shift_V": -0.809, "largest_force_left_eV_per_angstrom": 0.109, "dopants": {"Dy": {"effective_coordination_number": 5.36, "oxygen_bond_angstrom": 2.261, "share_of_its_oxygens_on_Si": 0.32, "share_of_its_oxygens_on_Hf": 0.68}, "Lu": {"effective_coordination_number": 5.35, "oxygen_bond_angstrom": 2.201, "share_of_its_oxygens_on_Si": 0.5, "share_of_its_oxygens_on_Hf": 0.5}}, "Si_O_Si_bridges": 42, "oxygens_on_one_Si": 12, "O_O_bonds": 0}, "structure_from_the_learned_potentials": {"cell_angstrom": [10.5, 10.5, 29.0], "elements": "O Si Si O O Si Si O O Si O O O O O O Si Si O O O O O Si O O O O O Si O O Si Si Si O O O O O Si O Si O O Si O Si O O O O O O Si Si Si O Si O Si O O O O O Si Si Si O O O O O O O Hf O O Hf Hf O Hf O Hf O O Hf O O O Hf O O Hf O Hf O O Hf O O O O Hf O O O Hf Hf O O O Hf O Hf O Hf O O O Hf O Hf O Hf O O O Hf O O Hf O O Hf O Hf O O O Hf O O Dy O O Lu O O O Lu O O Dy Dy Lu Lu O O Dy O O O", "tags": "01110110100100100000110011110000010110001101001101000110001101001101100012212112121121211212222111121122221221122221211121122112121112212211212211111111111111111111", "positions_angstrom": [[3.617, 1.126, 7.376], [0.963, 2.478, 10.438], [7.528, 0.677, 11.83], [7.97, 0.91, 10.262], [2.63, 7.328, 5.549], [7.359, 5.636, 11.535], [0.81, 1.284, 16.155], [6.095, 4.151, 5.786], [5.909, 7.79, 13.393], [1.507, 3.139, 6.172], [9.418, 0.23, 6.003], [1.979, 8.211, 10.026], [2.141, 4.634, 5.933], [0.182, 6.115, 5.995], [6.003, 3.02, 10.192], [10.441, 2.784, 5.84], [6.279, 2.517, 5.976], [1.749, 6.162, 6.325], [7.219, 9.412, 6.855], [8.988, 1.961, 7.926], [4.508, 10.062, 13.345], [1.072, 2.176, 12.038], [2.459, 2.173, 5.275], [8.832, 9.543, 6.956], [6.66, 4.421, 12.332], [4.626, 8.361, 11.17], [8.078, 6.546, 12.723], [0.247, 8.792, 11.988], [9.32, 8.074, 6.559], [2.61, 7.685, 8.645], [4.846, 8.746, 6.316], [6.202, 2.205, 7.575], [6.778, 5.261, 6.777], [5.396, 9.052, 12.446], [9.443, 6.507, 6.931], [0.01, 1.268, 9.926], [6.457, 1.794, 12.346], [1.699, 2.822, 7.767], [9.465, 6.393, 8.562], [7.808, 2.2, 5.524], [7.384, 7.379, 13.985], [6.215, 6.397, 10.648], [3.26, 8.761, 6.092], [0.246, 6.416, 10.842], [5.09, 1.649, 5.26], [9.194, 1.832, 6.301], [2.49, 2.048, 9.911], [1.186, 7.656, 11.327], [9.324, 9.931, 8.454], [8.525, 5.068, 10.587], [3.969, 6.852, 8.958], [2.619, 8.9, 7.57], [6.53, 4.688, 8.276], [9.574, 5.944, 15.587], [5.767, 3.15, 11.794], [3.077, 2.262, 8.403], [6.088, 8.315, 7.222], [6.265, 6.781, 6.732], [9.944, 5.408, 9.883], [0.312, 3.964, 9.951], [3.602, 1.123, 5.745], [4.287, 3.388, 12.326], [8.343, 5.433, 6.432], [1.749, 6.509, 7.933], [6.722, 9.759, 11.86], [1.767, 4.359, 14.373], [5.746, 3.326, 8.653], [9.153, 0.896, 9.158], [5.196, 7.445, 9.939], [5.972, 8.356, 8.855], [3.092, 10.142, 5.242], [4.138, 3.494, 8.503], [1.455, 2.704, 16.765], [0.221, 7.947, 21.734], [0.27, 9.699, 23.689], [6.998, 9.78, 20.154], [1.636, 9.697, 22.214], [3.276, 1.359, 19.093], [9.35, 2.58, 19.732], [6.885, 2.69, 22.233], [6.075, 8.051, 19.437], [5.473, 0.945, 21.744], [5.88, 4.368, 19.409], [1.52, 3.29, 19.745], [9.476, 4.441, 23.325], [9.602, 9.595, 19.154], [8.328, 9.694, 23.754], [8.651, 0.707, 19.695], [4.662, 7.1, 18.134], [7.996, 4.44, 21.946], [6.959, 4.712, 17.651], [6.884, 6.191, 22.232], [3.071, 9.695, 23.749], [8.33, 6.194, 23.754], [1.635, 2.696, 22.212], [6.115, 9.214, 15.831], [2.706, 10.052, 18.589], [1.458, 6.27, 20.092], [6.653, 2.684, 20.138], [6.888, 9.692, 22.228], [3.644, 10.118, 16.703], [1.592, 9.529, 20.15], [5.514, 2.69, 23.705], [5.469, 4.44, 21.746], [1.634, 6.197, 22.214], [2.751, 7.947, 21.93], [7.176, 7.657, 17.776], [7.999, 7.942, 21.941], [9.475, 7.943, 23.324], [10.297, 4.236, 19.595], [6.581, 6.176, 20.091], [5.47, 7.936, 21.746], [8.329, 2.69, 23.758], [9.477, 0.944, 23.323], [5.515, 6.189, 23.705], [5.408, 7.301, 16.21], [0.219, 4.446, 21.733], [2.867, 3.144, 18.278], [8.756, 0.658, 12.842], [4.96, 2.954, 17.96], [0.272, 2.696, 23.69], [0.733, 4.842, 16.03], [3.888, 4.72, 19.386], [4.218, 4.444, 23.327], [5.514, 9.693, 23.695], [8.417, 6.029, 17.285], [2.203, 5.048, 17.43], [2.753, 0.945, 21.928], [7.489, 0.78, 18.138], [4.218, 7.943, 23.327], [1.772, 8.024, 18.063], [4.681, 5.388, 15.542], [0.202, 8.039, 19.615], [2.749, 4.449, 21.93], [0.271, 6.194, 23.691], [4.861, 0.239, 15.234], [0.224, 0.95, 21.732], [4.219, 0.943, 23.325], [1.206, 0.09, 17.213], [0.474, 9.209, 14.623], [8.002, 0.943, 21.938], [2.881, 6.345, 18.697], [3.072, 2.696, 23.741], [3.072, 6.197, 23.746], [5.502, 0.969, 19.323], [9.724, 1.285, 15.956], [1.994, 7.042, 12.596], [0.222, 0.197, 13.034], [4.533, 9.422, 19.265], [9.917, 4.464, 17.621], [8.464, 8.488, 14.387], [10.346, 7.422, 13.91], [9.475, 6.503, 19.03], [1.437, 6.707, 15.388], [2.694, 2.617, 13.551], [5.735, 3.445, 15.947], [1.993, 8.779, 15.938], [3.121, 6.116, 14.181], [3.778, 7.878, 15.216], [6.542, 1.344, 15.529], [8.038, 10.426, 16.094], [7.078, 6.48, 15.322], [4.13, 2.173, 15.171], [1.5, 1.088, 14.665]]}, "structure_after_r2SCAN": {"cell_angstrom": [10.5, 10.5, 29.0], "elements": "O Si Si O O Si Si O O Si O O O O O O Si Si O O O O O Si O O O O O Si O O Si Si Si O O O O O Si O Si O O Si O Si O O O O O O Si Si Si O Si O Si O O O O O Si Si Si O O O O O O O Hf O O Hf Hf O Hf O Hf O O Hf O O O Hf O O Hf O Hf O O Hf O O O O Hf O O O Hf Hf O O O Hf O Hf O Hf O O O Hf O Hf O Hf O O O Hf O O Hf O O Hf O Hf O O O Hf O O Dy O O Lu O O O Lu O O Dy Dy Lu Lu O O Dy O O O", "tags": "01110110100100100000110011110000010110001101001101000110001101001101100012212112121121211212222111121122221221122221211121122112121112212211212211111111111111111111", "positions_angstrom": [[3.617, 1.126, 7.376], [0.957, 2.534, 10.396], [7.462, 0.657, 11.806], [8.029, 0.933, 10.294], [2.63, 7.328, 5.549], [7.356, 5.592, 11.453], [0.963, 1.394, 15.799], [6.095, 4.151, 5.786], [5.845, 7.813, 13.284], [1.507, 3.139, 6.172], [9.418, 0.23, 6.003], [1.926, 8.293, 9.948], [2.141, 4.634, 5.933], [0.182, 6.115, 5.995], [6.082, 3.003, 10.157], [10.441, 2.784, 5.84], [6.279, 2.517, 5.976], [1.749, 6.162, 6.325], [7.219, 9.412, 6.855], [8.988, 1.961, 7.926], [4.468, 10.159, 13.143], [0.984, 2.28, 11.999], [2.459, 2.173, 5.275], [8.832, 9.543, 6.956], [6.706, 4.381, 12.309], [4.574, 8.337, 11.104], [8.06, 6.585, 12.552], [0.13, 8.991, 11.833], [9.32, 8.074, 6.559], [2.61, 7.685, 8.645], [4.846, 8.746, 6.316], [6.202, 2.205, 7.575], [6.778, 5.261, 6.777], [5.342, 9.085, 12.336], [9.443, 6.507, 6.931], [0.046, 1.306, 9.865], [6.349, 1.75, 12.279], [1.699, 2.822, 7.767], [9.465, 6.393, 8.562], [7.808, 2.2, 5.524], [7.361, 7.424, 13.783], [6.178, 6.332, 10.599], [3.26, 8.761, 6.092], [0.166, 6.52, 10.838], [5.09, 1.649, 5.26], [9.194, 1.832, 6.301], [2.494, 2.072, 9.917], [1.074, 7.833, 11.227], [9.324, 9.931, 8.454], [8.531, 5.016, 10.53], [3.969, 6.852, 8.958], [2.619, 8.9, 7.57], [6.53, 4.688, 8.276], [9.55, 6.022, 15.207], [5.771, 3.153, 11.733], [3.077, 2.262, 8.403], [6.088, 8.315, 7.222], [6.265, 6.781, 6.732], [9.949, 5.445, 9.874], [0.358, 4.036, 9.912], [3.602, 1.123, 5.745], [4.281, 3.49, 12.14], [8.343, 5.433, 6.432], [1.749, 6.509, 7.933], [6.688, 9.729, 11.723], [1.78, 4.538, 14.03], [5.746, 3.326, 8.653], [9.173, 0.899, 9.154], [5.194, 7.422, 9.911], [5.972, 8.356, 8.855], [3.092, 10.142, 5.242], [4.138, 3.494, 8.503], [1.531, 2.854, 16.322], [0.256, 8.103, 21.337], [0.305, 9.854, 23.292], [7.056, 9.965, 19.74], [1.671, 9.852, 21.817], [3.371, 1.558, 18.766], [9.404, 2.734, 19.379], [6.919, 2.845, 21.836], [6.118, 8.215, 19.095], [5.508, 1.1, 21.347], [5.902, 4.517, 19.066], [1.565, 3.426, 19.319], [9.511, 4.596, 22.928], [9.655, 9.727, 18.779], [8.363, 9.85, 23.357], [8.71, 0.85, 19.283], [4.682, 7.297, 17.827], [8.031, 4.595, 21.549], [7.006, 4.84, 17.342], [6.919, 6.346, 21.835], [3.106, 9.85, 23.352], [8.365, 6.35, 23.357], [1.67, 2.851, 21.814], [6.141, 9.439, 15.515], [2.781, 10.255, 18.318], [1.512, 6.413, 19.701], [6.703, 2.829, 19.745], [6.923, 9.847, 21.831], [3.706, 10.337, 16.451], [1.61, 9.684, 19.79], [5.549, 2.846, 23.308], [5.504, 4.595, 21.349], [1.669, 6.352, 21.817], [2.785, 8.102, 21.533], [7.19, 7.797, 17.435], [8.034, 8.097, 21.544], [9.509, 8.098, 22.927], [10.35, 4.376, 19.211], [6.625, 6.325, 19.72], [5.505, 8.091, 21.349], [8.364, 2.845, 23.361], [9.512, 1.099, 22.926], [5.55, 6.344, 23.308], [5.422, 7.516, 15.926], [0.254, 4.601, 21.336], [2.951, 3.303, 17.878], [8.579, 0.639, 12.946], [5.041, 3.11, 17.601], [0.307, 2.851, 23.293], [0.726, 4.962, 15.689], [3.914, 4.878, 18.969], [4.252, 4.599, 22.93], [5.549, 9.848, 23.298], [8.423, 6.16, 16.934], [2.195, 5.176, 17.071], [2.788, 1.1, 21.531], [7.643, 0.944, 17.676], [4.253, 8.098, 22.93], [1.813, 8.208, 17.714], [4.681, 5.586, 15.302], [0.246, 8.185, 19.224], [2.784, 4.604, 21.533], [0.305, 6.35, 23.294], [4.876, 0.464, 14.972], [0.259, 1.105, 21.335], [4.254, 1.098, 22.928], [1.219, 0.3, 16.97], [0.279, 9.334, 14.545], [8.036, 1.098, 21.541], [2.894, 6.502, 18.284], [3.107, 2.851, 23.344], [3.107, 6.353, 23.349], [5.601, 1.134, 18.866], [9.954, 1.443, 15.25], [1.912, 7.298, 12.496], [0.14, 0.351, 13.022], [4.587, 9.604, 18.956], [9.909, 4.567, 17.242], [8.386, 8.575, 14.146], [10.308, 7.527, 13.736], [9.53, 6.642, 18.641], [1.415, 6.86, 15.174], [2.712, 2.747, 13.384], [5.833, 3.674, 15.622], [2.001, 9.017, 15.65], [3.125, 6.291, 13.964], [3.757, 8.058, 14.988], [6.571, 1.566, 15.178], [8.114, 10.642, 15.519], [7.081, 6.53, 15.115], [4.165, 2.421, 14.974], [1.835, 0.947, 14.448]]}, "notes_on_the_results": {"known_limit": "Where our DFT code holds a lanthanide's 4f shell in the core, it uses pslibrary's PAW files with an added f projector. That projector was set by agreement with VASP, so a repeat in VASP isn't wholly independent. "}, "run_times": ["melt and quench of 2 cells with the learned potential PET-MAD, 64 runs (164 atoms): 3,044 to 5,144 s each on 4 vCPUs (AMD EPYC).", "r²SCAN relaxation in our DFT code, 128 runs (164 atoms): 127 to 1,263 s each on 16 vCPUs (AMD EPYC, Intel Xeon).", "HSE06 single point in our DFT code, 4 runs (164 atoms): 567 to 900 s each on 16 vCPUs (AMD EPYC)."]}